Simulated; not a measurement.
{"formula": "Ag2AuSiS4", "space_group": "I-42m", "property": "surface energy and work function", "of": {"face": "(0 0 1)", "termination": "half a plane of Ag, with 2 S at 1.57 Å beneath it as cut"}, "method": {"name": "r²SCAN on a slab", "program": "dft", "known_error": "In our r²SCAN tests, work functions were 0.2 eV too low on average and up to 0.7 (37 faces of 16 crystals), and five elements' mean surface energies within 21% of measurement; compounds' are untested."}, "notes": ["The surface stress is rough: in our test on one face of a metal, it went from 0.8 to 1.9 N/m with the mesh and the thickness.", "The cut leaves half of one plane on each side, and a face that ends in a whole plane can have very different values.", "The cut breaks 13.0 Ag–S (2.53 Å) bonds per nm², for the two new faces together.", "The slab is bare and stoichiometric. A learned potential (PET-OMat) chose its cut and starting positions, from which r²SCAN relaxed it. A reconstruction may have been missed, and no other thickness was tried.", "The values leave out spin–orbit coupling."], "caution": "Some of these results are doubtful; see the notes after them.", "structure": {"cell": {"a": 5.549, "c": 11.182}, "sites": [["Ag", "4d", 0, 0.5, 0.25], ["Au", "2a", 0, 0, 0], ["Si", "2b", 0, 0, 0.5], ["S", "8i", 0.2224, 0.2224, 0.3908]], "relaxed_in": "r²SCAN", "starting_structure": "a calculated one from the Alexandria database", "slab": {"atoms": 24, "thickness_A": 16.8, "surface_cell": {"a": 5.55, "b": 5.55, "gamma": 90.0}}}, "values": {"surface_energy_J_per_m2": 0.31, "work_function_eV": 5.44, "tensile_surface_stress_averaged_over_directions_N_per_m": 0.3, "outer_atoms_move_out_from_slab_middle_A": {"Ag": -1.12}}, "ground_state": {"method": "r²SCAN", "program": "dft", "energy_above_hull_meV_per_atom": 92, "magnetic_order": "none"}, "notes_on_the_results": {"notes": ["Relaxing moves Ag atoms by up to 1.1 Å, so the values are of a face that has rearranged, and may no longer end as it was cut.", "The atoms of so soft a crystal can stay where the learned potential left them, with forces under the limit, so the outer atoms' moves are unsure."]}, "run_times": {"this_property": ["The learned potential PET-OMat, first guess at the structure, which DFT may not use (8 atoms): 10 s on 4 vCPUs (AMD EPYC).", "The learned potential PET-OMat, screening and relaxations of candidate slabs, 3 runs (at most 112 atoms): from 51 s (1 face) to 4.6 min (12 faces) on 16 vCPUs (Intel Xeon), summing to 6.5 min.", "r²SCAN relaxation in a fixed cell, 6 runs (cell with vacuum): from 36 s (24 atoms, 49 k-points, 5 steps) to 2.4 min (48 atoms, 21 k-points, 15 steps) on 16 vCPUs, summing to 7.6 min.", "r²SCAN single point, 8 runs: from 32 s (24 atoms, 80 k-points, cell with vacuum) to 2.5 min (16 atoms, 672 k-points) on 16 vCPUs, summing to 9.2 min.", "r²SCAN single point, 3 runs (8 atoms): from 2.5 min (1,088 k-points) to 4.2 min (1,120 k-points) on 4 vCPUs (Intel Xeon), summing to 9.4 min.", "Together these used 6.9 vCPU-hours.", "These runs were for 6 cuts of its faces together."]}}